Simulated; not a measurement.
{"formula": "InGaAs2", "space_group": "R3m", "property": "electronic permittivity and Born charges", "method": {"name": "HSE06 perturbation theory, with the ions held, on the structure from r²SCAN+rVV10", "program": "dft", "known_error": "In our tests of HSE06 on 19 crystals without moments, the electronic permittivity was typically 2% from the measured one, and at worst 35% too low."}, "notes": ["The indices and the reflectance, at normal incidence, hold well below the gap and above the vibrations, and the polarisability is by Clausius and Mossotti's relation. A single permittivity is a mean over directions, and the single index and the reflectance follow from the mean electronic permittivity. The principal indices are listed lowest first, and the birefringence is their spread.", "Tensors have x along a and y in the plane of a and b, and a Born tensor is that of the atom at its site's listed position, with a row for each direction of the field. An element's sites are numbered in the structure's order.", "The structure's stability wasn't tested in HSE06."], "caution": "Some of these results are doubtful; see the notes after them.", "values": {"electronic_permittivity": 11.7, "refractive_index": 3.42, "principal_refractive_indices": [3.399, 3.425, 3.425], "birefringence": 0.026, "reflectance_below_the_gap": 0.299, "electronic_polarisability_Å3_per_formula_unit": 18.9, "electronic_permittivity_tensor": [[11.7, 0, 0], [0, 11.7, 0], [0, 0, 11.6]], "born_charges_e": [{"site": "In", "mean": 2.44, "tensor": [[2.42, 0, 0], [0, 2.42, 0], [0, 0, 2.49]]}, {"site": "Ga", "mean": 2.35, "tensor": [[2.42, 0, 0], [0, 2.42, 0], [0, 0, 2.21]]}, {"site": "As1", "mean": -2.33, "tensor": [[-2.52, 0, 0], [0, -2.52, 0], [0, 0, -1.95]]}, {"site": "As2", "mean": -2.46, "tensor": [[-2.32, 0, 0], [0, -2.32, 0], [0, 0, -2.75]]}]}, "structure": {"cell": {"a": 4.147, "c": 20.384}, "sites": [["In", "3a", 0, 0, 0], ["Ga", "3a", 0, 0, 0.4995], ["As", "3a", 0, 0, 0.1291], ["As", "3a", 0, 0, 0.619]], "relaxed_in": "r²SCAN+rVV10", "starting_structure": "a calculated one from the Alexandria database"}, "ground_state": {"method": "r²SCAN+rVV10", "program": "dft", "energy_above_hull_meV_per_atom": 34, "magnetic_order": "none"}, "notes_on_the_results": {"notes": ["Where the gap without exact exchange is narrow or closed, as it is here, HSE06's electronic permittivity can be far off.", "The remaining notes are on the crystal's structure and ground state.", "Another structure of this formula, one from Alexandria in space group I-42d, lies 25 meV per atom below the crystal.", "In r²SCAN+rVV10, a gap as narrow as this crystal's is often half the real one, or less."]}, "run_times": {"this_property": ["HSE06 single point (4 atoms, 108 k-points): 12 s on 16 vCPUs (AMD EPYC).", "HSE06 DFPT permittivity and Born charges with their ground state (4 atoms, 108 k-points): 3.5 min on 16 vCPUs (AMD EPYC).", "HSE06 DFPT permittivity and Born charges with their ground state (4 atoms, 392 k-points, 1,536-point non-uniform k-mesh for the field's response in a reduced basis, 3×3×3 k-mesh for the exact exchange in that response): 21 min on 32 vCPUs (Intel Xeon).", "Together these used 12 vCPU-hours."]}}